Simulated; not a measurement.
{"formula": "Y2AgZnAs2O2", "space_group": "P-4m2", "property": "orbital make-up of the electronic states", "method": {"name": "r²SCAN, with Löwdin's projections of the states", "program": "our DFT code", "known_error": "In our tests on 61 crystals, our DFT code and VASP agreed within 0.05 eV on a centre and 1 point on a share nine times in ten, but another choice of orbitals often changes a share by 10 to 60% of itself, and typically moves a centre by 0.1 eV, or by 0.3 for an early metal's d and 0.7 for a metal's p."}, "notes": ["Our DFT code projects the states on free atoms' orbitals, made orthogonal by Löwdin's method, and our own script averages over energy, so counts and shares are approximate.", "A shell's centre is the mean energy of the middle 80% of its filled states, over all its element's atoms, and its marks are the means around their 10% and 90% points. Its count includes its share of the bonds, so a formally empty shell has one too.", "What a shell has below the lowest energy that is counted, as in the 2s bands of N, O and F, is left out, so its count can be short.", "In our tests against measurement (in arXiv:1505.05245 and arXiv:2007.11150), r²SCAN put the d states of Zn and Cd 1.6 to 3.2 eV too high.", "Energies are from the Fermi level, and states are counted down to −12 eV, or −17 for Zn 3d and As 4s. A shell may have gaps between its marks, so its centre is a mean and needn't be a level. Weight in a distant band can pull a mark far out, and the centre too.", "Densities of states are of both spins, and are converged to about 5%, except beside narrow peaks and in dips. Those at the Fermi level are averaged over about 0.1 eV, so beside a steep edge they take in its tail.", "The rest of the states lies in shells that aren't named, such as most elements' outer s, or in no orbital, as between the atoms. Most metals' empty p shells aren't projected on, so their neighbours' counts and shares take in part of that weight.", "The d shell of Y is wide enough to take in part of the neighbours' states, so its weight in the filled states and at the Fermi level can be too high."], "values": {"filled_shells": {"Y 4d": {"electrons_per_atom": 1.4, "centre_eV": -4.27, "lower_mark_eV": -7.1, "upper_mark_eV": -1.6}, "Ag 4d": {"electrons_per_atom": 9.8, "centre_eV": -4.95, "lower_mark_eV": -5.9, "upper_mark_eV": -3.1}, "Zn 3d": {"electrons_per_atom": 10.0, "centre_eV": -7.28, "lower_mark_eV": -7.5, "upper_mark_eV": -6.8}, "As 4s": {"electrons_per_atom": 1.7, "centre_eV": -10.7, "lower_mark_eV": -11.6, "upper_mark_eV": -5.6}, "As 4p": {"electrons_per_atom": 4.2, "centre_eV": -2.45, "lower_mark_eV": -5.6, "upper_mark_eV": -0.6}, "O 2p": {"electrons_per_atom": 4.9, "centre_eV": -4.11, "lower_mark_eV": -5.2, "upper_mark_eV": -2.9}}, "states_at_the_fermi_level_per_eV_per_atom": 0.18, "mean_states_per_eV_per_atom_in_ranges_from_the_fermi_level": {"−1.5 to 0 eV": 0.41, "−0.3 to 0 eV": 0.19, "0 to 0.3 eV": 0.16, "0 to 1.5 eV": 0.083}, "shares_at_the_fermi_level_percent": {"As 4p": 73, "Ag 4d": 9, "Y 4d": 8, "O 2p": 3, "As 4s": 1, "Zn 3d": 1, "the rest": 5}, "states_at_the_fermi_level_per_eV_per_atom_of_its_element": {"Y 4d": 0.057, "Ag 4d": 0.12, "Zn 3d": 0.014, "As 4s": 0.01, "As 4p": 0.53, "O 2p": 0.019}}, "structure": {"cell": {"a": 3.917, "c": 9.227}, "sites": [["Y", "2g", 0, 0.5, 0.3817], ["Ag", "1a", 0, 0, 0], ["Zn", "1b", 0.5, 0.5, 0], ["As", "2g", 0, 0.5, 0.8115], ["O", "1c", 0.5, 0.5, 0.5], ["O", "1d", 0, 0, 0.5]], "relaxed_in": "r²SCAN", "starting_structure": "a calculated one from the Open Quantum Materials Database"}, "ground_state": {"method": "r²SCAN", "program": "our DFT code", "energy_above_hull_meV_per_atom": 76, "magnetic_order": "none"}, "notes_on_the_results": {"notes": ["Within 1.5 eV of the Fermi level the density of states, per eV and atom and averaged over about 0.1 eV, is highest (0.61) at −1.20 eV. It stays above half of that from −1.68 to −0.53 eV, which reaches beyond those 1.5 eV. Within 1.5 eV of the Fermi level it is lowest (0.000) at +1.40 eV."]}, "run_times": {"this_property": ["Our DFT code, r²SCAN single point with density of states (8 atoms, 324 k-points, 2,023-point k-mesh for the density of states): 24 s on 16 vCPUs (AMD EPYC)."]}}